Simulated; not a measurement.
{"formula": "TiTa5Fe6", "space_group": "Immm", "property": "plasma frequency and Fermi velocity", "method": {"name": "r²SCAN", "program": "The DFT code and BoltzTraP2 26.3.1", "known_error": "In our tests on 28 metals, its plasma frequencies missed the measured ones by 13% in the median and were mostly too high, most of all in the magnets Fe and FeSn, at 1.7 and 2.6 times the measured."}, "notes": ["BoltzTraP2 interpolated the bands from 12926 irreducible k-points. The sums over the Fermi surface are at 300 K, without spin–orbit coupling. The plasma frequency is Drude's, unscreened. All electrons are taken to have one mean free path λ, which isn't calculated. Correlations that make electrons heavier are left out.", "These are the figures of the magnetic order that is given, and can change much with that order.", "The remaining notes are on the crystal's structure and ground state.", "r²SCAN puts the magnetic metals Cr, Fe and Co too low in energy beside many of their compounds, so one that has been made can seem unstable, most of all where that element is among its competing phases.", "r²SCAN can give a metal moments that are too large, or that the real one lacks, and can choose the wrong order."], "structure": {"cell": {"a": 4.311, "b": 6.097, "c": 12.937}, "sites": [["Ti", "2a", 0, 0, 0], ["Ta", "2d", 0.5, 0, 0.5], ["Ta", "4i", 0, 0, 0.3335], ["Ta", "4j", 0.5, 0, 0.1656], ["Fe", "4h", 0, 0.2512, 0.5], ["Fe", "8l", 0, 0.2493, 0.1662]], "relaxed_in": "r²SCAN", "starting_structure": "a calculated one from the Alexandria database"}, "values": {"plasma_frequency_eV": 4.5, "rms_fermi_velocity_1e5_m_per_s": 4.25, "resistivity_times_mean_free_path_1e-16_ohm_m2": 10.9, "lowest_plasma_frequency_eV": 4.38, "highest_plasma_frequency_eV": 4.66, "resistivity_times_mean_free_path_along_best_axis_1e-16_ohm_m2": 10.1, "resistivity_times_mean_free_path_along_worst_axis_1e-16_ohm_m2": 11.6, "spin_polarisation_of_current_percent": 49}, "ground_state": {"method": "r²SCAN", "program": "dft", "energy_above_hull_meV_per_atom": 42, "magnetic_order": "ferrimagnetic"}, "notes_on_the_results": {"notes": ["The plasma frequency is 4.66 eV along b, 4.46 along a and 4.38 along c, with a root mean square of 4.50.", "The resistivity times λ is 10.1 × 10⁻¹⁶ Ω m² along b, 11.2 along a and 11.6 along c, with a harmonic mean of 10.9.", "The mean plasma frequency is 3.89 eV for the majority spin and 2.27 eV for the minority spin, which add in squares. In these sums the two spins have 0.51 and 0.10 states per eV and atom, with root-mean-square velocities of 4.02 and 5.29 × 10⁵ m/s. With one relaxation time, the current's spin polarisation is 49%, in favour of the majority spin."]}, "run_times": {"this_property": ["r²SCAN single point with band energies, 51 runs (12 atoms, 540 k-points, spin-polarised): from 18 s (bands at 192 k-points) to 1.7 min (bands at 446 k-points) on 16 vCPUs, summing to 37 min.", "BoltzTraP2, band interpolation and Boltzmann transport, 4 runs (12 atoms, 19 bands): from 5 s (93 irreducible k-points) to 13 s (1,331 irreducible k-points) on 4 vCPUs (AMD EPYC), summing to 30 s.", "BoltzTraP2, band interpolation and Boltzmann transport, 2 runs (12 atoms, 19 bands): 60 s (4,232 irreducible k-points) and 12 min (12,926 irreducible k-points) on 32 vCPUs.", "Together these used 17 vCPU-hours."]}}